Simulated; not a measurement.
{"formula": "CoNbSe4", "space_group": "Pmn2_1", "property": "band gap", "method": {"name": "HSE06, without phonons or spin–orbit coupling", "program": "dft", "known_error": "In our tests HSE06 closed several narrow gaps, of up to 0.3 eV, and an optical one of 0.75 eV. A zero can also be false where the real crystal has a lower symmetry."}, "notes": ["The calculation keeps the crystal's symmetry, so it could miss a gap that needs orbitals or charges to order, or atoms to pair."], "caution": "The crystal's structure or ground state is in some doubt; see the notes after the results.", "values": {"band_gap_eV": 0.0}, "structure": {"cell": {"a": 3.457, "b": 11.63, "c": 12.359}, "sites": [["Co", "2a", 0, 0.0366, 0], ["Co", "2a", 0, 0.2332, 0.4938], ["Nb", "2a", 0, 0.5561, 0.9964], ["Nb", "2a", 0, 0.7523, 0.4983], ["Se", "2a", 0, 0.0548, 0.4009], ["Se", "2a", 0, 0.1793, 0.8597], ["Se", "2a", 0, 0.3583, 0.1178], ["Se", "2a", 0, 0.3755, 0.6345], ["Se", "2a", 0, 0.5543, 0.378], ["Se", "2a", 0, 0.7135, 0.8654], ["Se", "2a", 0, 0.8584, 0.0926], ["Se", "2a", 0, 0.9106, 0.6289]], "relaxed_in": "r²SCAN+rVV10", "starting_structure": "a guess, made by putting other elements into another crystal's structure, and relaxing or resizing it with learned potentials"}, "ground_state": {"method": "r²SCAN+rVV10", "program": "dft", "energy_above_hull_meV_per_atom": 10, "band_gap_eV": 0.0, "magnetic_order": "none"}, "notes_on_the_results": {"notes": ["The valence and conduction bands overlap, by at least 0.15 eV.", "The remaining notes are on the crystal's structure and ground state.", "The ground state's bands, in r²SCAN+rVV10, touch or overlap only slightly, and that functional can close a real gap."]}, "run_times": {"this_property": ["HSE06 single point with band energies (24 atoms, 32 k-points, bands at 2 k-points): 93 s on 32 vCPUs (AMD EPYC).", "HSE06 single point (24 atoms, 32 k-points): 68 s on 32 vCPUs (AMD EPYC).", "Together these used 86 vCPU-minutes."]}}